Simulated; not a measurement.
{"formula": "Sr2TaVO6", "space_group": "I4/m", "property": "altermagnetism and spin splitting", "method": {"name": "r²SCAN+U (U = 1 eV on V)", "program": "dft", "known_error": "Its classing of a given order agreed with a second analysis for all 137 antiferromagnets in our tests, so it is as sure as the calculated order and structure."}, "notes": ["The values leave out spin–orbit coupling.", "The remaining notes are on the crystal's structure and ground state.", "In our tests on oxides, the gap in r²SCAN with a U missed measured ones by 0.5 eV on average, and was about as often too wide as too narrow.", "r²SCAN+U can choose the wrong magnetic order, or give one to a crystal that really has none.", "With a U, an order of the d orbitals can distort a crystal far more than it really does."], "caution": "The crystal's structure or ground state is in some doubt; see the notes after the results.", "values": {"is_altermagnet": false, "largest_spin_moment_within_a_sphere_μB": 1.47}, "structure": {"cell": {"a": 5.548, "c": 8.092}, "sites": [["Sr", "4d", 0, 0.5, 0.25], ["Ta", "2a", 0, 0, 0], ["V", "2b", 0, 0, 0.5], ["O", "4e", 0, 0, 0.2447], ["O", "8h", 0.2141, 0.286, 0]], "relaxed_in": "r²SCAN+U (U = 1 eV on V)", "starting_structure": "a calculated one from the Open Quantum Materials Database"}, "ground_state": {"method": "r²SCAN+U", "program": "dft", "energy_above_hull_meV_per_atom": 0, "magnetic_order": "antiferromagnetic"}, "notes_on_the_results": {"notes": ["In the calculated order, spins are parallel out to 5.55 Å, and opposed in all of the V–V pairs at 5.64 Å and in none at 7.85 Å. The real crystal's pattern can be another.", "It isn't an altermagnet, since a translation takes one spin's atoms to the other's, which makes the two spins' bands the same at every k-point. None of the orders that were searched is one.", "The remaining notes are on the crystal's structure and ground state.", "The crystal's relaxation began in space group C2/m with 10 atoms in the primitive cell, and ended within 0.03 Å of the higher symmetry of space group I4/m.", "Against the structure on which the magnetic orders were first compared, the lowest one's relaxation strains the crystal by up to 1.8% and shifts atoms by up to 0.21 Å."]}}